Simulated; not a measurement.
{"formula": "Al2W3O12", "space_group": "Pbcn", "property": "the electronic and static permittivities, Born charges and optical vibrations at Γ", "method": {"name": "the dielectric response, starting from the crystal as relaxed in PBE", "program": "our DFT code", "run_in": "PBE", "as_run": ["Our DFT code calculated the response to a field and the vibrations at Γ by perturbation theory in PBE, for the relaxed crystal."], "by_quantity": ["birefringence: PBE, of the electrons alone, at long wavelengths; in size", "refractive index: PBE, of the electrons alone, at long wavelengths"], "in_general": "Perturbation theory gives the electronic permittivity and, except in most magnets, the Born charges. Where it can't take the ground state's functional, another stands in. Harmonic vibrations give the ions' part. Against measurements, r²SCAN's electronic permittivity was typically 5% off (HSE06's 2%), at worst 31% high or 66% low, and the top frequency 3%. Across 120 crystals, r²SCAN's static permittivity was typically 4% off below 20, and 21% above. Our DFT code gives the electrons' response and force constants. A repeat uses VASP. Our own scripts take slopes where runs give only forces or Berry phases, impose symmetry and sum rules, find the modes, and apply Gonze and Lee's formulas."}, "notes": ["Our DFT code calculated the response to a field and the vibrations at Γ by perturbation theory in PBE, for the relaxed crystal."], "values": {"electronic_permittivity": 2.93, "static_permittivity": 6.2, "refractive_index": 1.713, "birefringence": 0.02, "lowest_optical_vibration_at_Γ_in_cm⁻¹": 41, "highest_vibration_at_Γ_without_the_longitudinal_shift_in_cm⁻¹": 1020, "highest_vibration_at_Γ_with_the_longitudinal_shift_in_cm⁻¹": 1020}, "structure": {"cell": {"a": 12.839, "b": 9.177, "c": 9.262}, "sites": [["Al", "8d", 0.1183, 0.2502, 0.0327], ["W", "4c", 0, 0.5264, 0.25], ["W", "8d", 0.1443, 0.1071, 0.3847], ["O", "8d", 0.0228, 0.185, 0.435], ["O", "8d", 0.0689, 0.3618, 0.8746], ["O", "8d", 0.0915, 0.4136, 0.1573], ["O", "8d", 0.1396, 0.0852, 0.9123], ["O", "8d", 0.1644, 0.142, 0.1969], ["O", "8d", 0.2452, 0.1855, 0.4923]], "relaxed_in": "PBE", "starting_structure": "a calculated one from the Materials Project"}, "notes_on_the_results": {"notes": ["Electronic permittivity ε∞, with the ions held: 2.90 along a, 2.97 along b and 2.93 along c, with a mean of 2.93. Well below the gap and above the vibrations, the mean gives a refractive index of 1.713, and the birefringence is 0.020.", "Born charges in e, as means over directions, with their range over an element's sites: Al +4.35, W +3.51 to +3.61, O −1.73 to −1.54.", "Static permittivity, with the ions free and the cell held: 6.01 along a, 6.30 along b and 6.24 along c, with a mean of 6.18. Of the 3.25 that the ions add to the mean, 0.52 comes from the vibration at 401 cm⁻¹ (kinetic energy 68% Al and 29% O), 0.50 from that at 401 cm⁻¹ (70% Al and 27% O) and 0.27 from that at 399 cm⁻¹ (59% Al and 36% O). The lowest vibration that adds 0.1 or more is at 344 cm⁻¹ (84% O and 11% W), and adds 0.14. The polar vibrations' mean frequency, weighted by what each adds and taken over inverse squares, is 373 cm⁻¹. That leaves out those under 120 cm⁻¹, which together add only 0.10.", "Optical vibrations at Γ, without the longitudinal shift, run from 41 to 1020 cm⁻¹, and number 201. The lowest one's kinetic energy is 81% O and 19% W, and the highest one's 100% O. With the field that a long polar wave brings, the polar vibrations reach 1018 cm⁻¹ at most, so the highest frequency is still the 1020 of one that isn't polar."]}, "run_times": {"this_calculation": ["Our DFT code, PBE DFPT Γ-point phonons, permittivity and Born charges with their ground state (68 atoms, 8 k-points): 39 min on 16 vCPUs (AMD EPYC)."]}}